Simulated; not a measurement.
{"formula": "Mg2GeS4", "space_group": "Pnma", "property": "infrared spectrum", "method": {"name": "r²SCAN, from the harmonic vibrations at Γ and the Born charges", "program": "dft", "known_error": "In our tests of r²SCAN on 200 measured infrared and Raman lines of 41 crystals, half of the frequencies were within 1.6% and nine in ten within 7%, soft ones worst, but no intensity was compared with a measurement."}, "notes": ["By symmetry, the optical modes are 11Ag + 7B1g + 11B2g + 7B3g, seen in Raman spectra alone; 13B1u + 9B2u + 13B3u, seen in infrared spectra alone; and 10Au, seen in neither.", "Only a few kinds of bond are examined in naming a mode's motion, so it may also stretch others.", "The lines are at their harmonic, transverse frequencies. Stability away from Γ wasn't calculated. Intensities are areas, averaged over directions and for a mole of the formula as it's written. A relative one has the largest as 100, and is null where symmetry forbids the line. Brackets give the direction of the field that is absorbed. Only the main shares of the kinetic energy are given.", "The remaining notes are on the crystal's structure and ground state.", "The gap in r²SCAN is typically 20 to 30% too narrow, by our tests."], "structure": {"cell": {"a": 12.83, "b": 7.463, "c": 6.024}, "sites": [["Mg", "4a", 0, 0, 0], ["Mg", "4c", 0.2307, 0.25, 0.4957], ["Ge", "4c", 0.4107, 0.25, 0.913], ["S", "4c", 0.0685, 0.25, 0.744], ["S", "4c", 0.4075, 0.25, 0.2763], ["S", "8d", 0.167, 0.5179, 0.2492]], "relaxed_in": "r²SCAN", "starting_structure": "a calculated one from the Materials Project"}, "values": {"infrared_active_lines": 35, "strongest_line_cm-1": 293, "its_intensity_km_per_mol": 354, "total_intensity_km_per_mol": 2922, "highest_polar_longitudinal_frequency_cm-1": 452, "lines": [{"frequency_cm-1": 62, "symmetry": "Au", "relative_intensity": null, "raman_active": false, "kinetic_energy": "S 51%, Ge 33%, Mg 16%", "motion": "shifts GeS₄ groups"}, {"frequency_cm-1": 71, "symmetry": "B3u (∥ a)", "relative_intensity": 0, "raman_active": false, "kinetic_energy": "S 47%, Ge 36%, Mg 18%", "motion": "shifts GeS₄ groups"}, {"frequency_cm-1": 83, "symmetry": "B3g", "relative_intensity": null, "raman_active": true, "kinetic_energy": "S 42%, Ge 30%, Mg 28%"}, {"frequency_cm-1": 94, "symmetry": "Ag", "relative_intensity": null, "raman_active": true, "kinetic_energy": "S 50%, Ge 29%, Mg 21%", "motion": "shifts GeS₄ groups"}, {"frequency_cm-1": 102, "symmetry": "B2g", "relative_intensity": null, "raman_active": true, "kinetic_energy": "Ge 60%, S 35%", "motion": "shifts GeS₄ groups"}, {"frequency_cm-1": 102, "symmetry": "Au", "relative_intensity": null, "raman_active": false, "kinetic_energy": "S 56%, Mg 40%"}, {"frequency_cm-1": 104, "symmetry": "B2u (∥ b)", "relative_intensity": 2, "raman_active": false, "kinetic_energy": "S 54%, Mg 41%"}, {"frequency_cm-1": 104, "symmetry": "B1g", "relative_intensity": null, "raman_active": true, "kinetic_energy": "Ge 60%, S 37%", "motion": "shifts GeS₄ groups"}, {"frequency_cm-1": 106, "symmetry": "Ag", "relative_intensity": null, "raman_active": true, "kinetic_energy": "Ge 57%, S 37%", "motion": "shifts GeS₄ groups"}, {"frequency_cm-1": 110, "symmetry": "B1u (∥ c)", "relative_intensity": 0, "raman_active": false, "kinetic_energy": "Ge 53%, S 41%", "motion": "shifts GeS₄ groups"}, {"frequency_cm-1": 123, "symmetry": "Au", "relative_intensity": null, "raman_active": false, "kinetic_energy": "Mg 44%, S 37%, Ge 19%"}, {"frequency_cm-1": 125, "symmetry": "B2g", "relative_intensity": null, "raman_active": true, "kinetic_energy": "S 46%, Ge 45%", "motion": "shifts GeS₄ groups"}, {"frequency_cm-1": 133, "symmetry": "B2u (∥ b)", "relative_intensity": 5, "raman_active": false, "kinetic_energy": "Mg 57%, S 42%"}, {"frequency_cm-1": 135, "symmetry": "B3g", "relative_intensity": null, "raman_active": true, "kinetic_energy": "S 56%, Ge 30%"}, {"frequency_cm-1": 137, "symmetry": "B1u (∥ c)", "relative_intensity": 0, "raman_active": false, "kinetic_energy": "Mg 49%, S 47%"}, {"frequency_cm-1": 140, "symmetry": "B2u (∥ b)", "relative_intensity": 7, "raman_active": false, "kinetic_energy": "Mg 57%, S 28%, Ge 16%"}, {"frequency_cm-1": 147, "symmetry": "B3u (∥ a)", "relative_intensity": 1, "raman_active": false, "kinetic_energy": "Mg 40%, Ge 34%, S 26%"}, {"frequency_cm-1": 152, "symmetry": "B1u (∥ c)", "relative_intensity": 0, "raman_active": false, "kinetic_energy": "Mg 47%, S 42%"}, {"frequency_cm-1": 153, "symmetry": "B1g", "relative_intensity": null, "raman_active": true, "kinetic_energy": "S 90%", "motion": "turns GeS₄ groups"}, {"frequency_cm-1": 162, "symmetry": "Au", "relative_intensity": null, "raman_active": false, "kinetic_energy": "Mg 61%, S 32%"}, {"frequency_cm-1": 165, "symmetry": "B3u (∥ a)", "relative_intensity": 0, "raman_active": false, "kinetic_energy": "Mg 60%, S 27%"}, {"frequency_cm-1": 165, "symmetry": "Ag", "relative_intensity": null, "raman_active": true, "kinetic_energy": "S 39%, Mg 37%, Ge 24%"}, {"frequency_cm-1": 166, "symmetry": "B1u (∥ c)", "relative_intensity": 0, "raman_active": false, "kinetic_energy": "Mg 66%, S 20%"}, {"frequency_cm-1": 166, "symmetry": "B3g", "relative_intensity": null, "raman_active": true, "kinetic_energy": "S 69%, Mg 28%", "motion": "turns GeS₄ groups"}, {"frequency_cm-1": 173, "symmetry": "Ag", "relative_intensity": null, "raman_active": true, "kinetic_energy": "S 72%, Mg 27%"}, {"frequency_cm-1": 174, "symmetry": "B2g", "relative_intensity": null, "raman_active": true, "kinetic_energy": "S 67%, Mg 27%"}, {"frequency_cm-1": 184, "symmetry": "B1g", "relative_intensity": null, "raman_active": true, "kinetic_energy": "S 87%", "motion": "turns GeS₄ groups"}, {"frequency_cm-1": 188, "symmetry": "B2u (∥ b)", "relative_intensity": 2, "raman_active": false, "kinetic_energy": "S 63%, Mg 19%, Ge 18%", "motion": "bends GeS₄ groups"}, {"frequency_cm-1": 189, "symmetry": "Au", "relative_intensity": null, "raman_active": false, "kinetic_energy": "S 86%", "motion": "turns GeS₄ groups"}, {"frequency_cm-1": 191, "symmetry": "B3g", "relative_intensity": null, "raman_active": true, "kinetic_energy": "S 93%", "motion": "bends GeS₄ groups"}, {"frequency_cm-1": 197, "symmetry": "Ag", "relative_intensity": null, "raman_active": true, "kinetic_energy": "S 59%, Mg 35%"}, {"frequency_cm-1": 200, "symmetry": "B2g", "relative_intensity": null, "raman_active": true, "kinetic_energy": "S 86%", "motion": "bends GeS₄ groups"}, {"frequency_cm-1": 202, "symmetry": "B1g", "relative_intensity": null, "raman_active": true, "kinetic_energy": "S 53%, Mg 47%", "motion": "stretches Mg–S"}, {"frequency_cm-1": 205, "symmetry": "B3u (∥ a)", "relative_intensity": 0, "raman_active": false, "kinetic_energy": "S 71%, Mg 22%"}, {"frequency_cm-1": 213, "symmetry": "B2g", "relative_intensity": null, "raman_active": true, "kinetic_energy": "S 71%, Mg 22%", "motion": "bends GeS₄ groups"}, {"frequency_cm-1": 223, "symmetry": "B2u (∥ b)", "relative_intensity": 17, "raman_active": false, "kinetic_energy": "Mg 64%, S 35%", "motion": "stretches Mg–S"}, {"frequency_cm-1": 224, "symmetry": "B1g", "relative_intensity": null, "raman_active": true, "kinetic_energy": "S 85%", "motion": "bends GeS₄ groups"}, {"frequency_cm-1": 229, "symmetry": "B1u (∥ c)", "relative_intensity": 13, "raman_active": false, "kinetic_energy": "S 71%, Mg 21%", "motion": "bends GeS₄ groups"}, {"frequency_cm-1": 231, "symmetry": "B3u (∥ a)", "relative_intensity": 64, "raman_active": false, "kinetic_energy": "S 64%, Mg 33%", "motion": "bends GeS₄ groups"}, {"frequency_cm-1": 234, "symmetry": "Au", "relative_intensity": null, "raman_active": false, "kinetic_energy": "S 49%, Mg 48%", "motion": "stretches Mg–S"}, {"frequency_cm-1": 247, "symmetry": "Ag", "relative_intensity": null, "raman_active": true, "kinetic_energy": "S 84%", "motion": "bends GeS₄ groups"}, {"frequency_cm-1": 248, "symmetry": "B1u (∥ c)", "relative_intensity": 72, "raman_active": false, "kinetic_energy": "Mg 68%, S 29%", "motion": "stretches Mg–S"}, {"frequency_cm-1": 251, "symmetry": "B3g", "relative_intensity": null, "raman_active": true, "kinetic_energy": "S 83%", "motion": "stretches Mg–S"}, {"frequency_cm-1": 254, "symmetry": "B3u (∥ a)", "relative_intensity": 0, "raman_active": false, "kinetic_energy": "S 55%, Mg 43%", "motion": "stretches Mg–S"}, {"frequency_cm-1": 254, "symmetry": "Au", "relative_intensity": null, "raman_active": false, "kinetic_energy": "Mg 63%, S 37%", "motion": "stretches Mg–S"}, {"frequency_cm-1": 259, "symmetry": "B2u (∥ b)", "relative_intensity": 38, "raman_active": false, "kinetic_energy": "S 64%, Mg 36%", "motion": "stretches Mg–S"}, {"frequency_cm-1": 260, "symmetry": "B3g", "relative_intensity": null, "raman_active": true, "kinetic_energy": "S 87%", "motion": "bends GeS₄ groups"}, {"frequency_cm-1": 261, "symmetry": "B2g", "relative_intensity": null, "raman_active": true, "kinetic_energy": "Mg 54%, S 44%", "motion": "stretches Mg–S"}, {"frequency_cm-1": 265, "symmetry": "Ag", "relative_intensity": null, "raman_active": true, "kinetic_energy": "S 53%, Mg 43%", "motion": "stretches Mg–S"}, {"frequency_cm-1": 266, "symmetry": "B1g", "relative_intensity": null, "raman_active": true, "kinetic_energy": "S 81%, Mg 16%", "motion": "bends GeS₄ groups"}, {"frequency_cm-1": 267, "symmetry": "B3u (∥ a)", "relative_intensity": 66, "raman_active": false, "kinetic_energy": "Mg 82%, S 18%", "motion": "stretches Mg–S"}, {"frequency_cm-1": 269, "symmetry": "B1u (∥ c)", "relative_intensity": 19, "raman_active": false, "kinetic_energy": "S 50%, Mg 46%", "motion": "stretches Mg–S"}, {"frequency_cm-1": 275, "symmetry": "Au", "relative_intensity": null, "raman_active": false, "kinetic_energy": "S 64%, Mg 36%", "motion": "stretches Mg–S"}, {"frequency_cm-1": 277, "symmetry": "B2u (∥ b)", "relative_intensity": 14, "raman_active": false, "kinetic_energy": "S 66%, Mg 34%", "motion": "stretches Mg–S"}, {"frequency_cm-1": 283, "symmetry": "B2g", "relative_intensity": null, "raman_active": true, "kinetic_energy": "S 74%, Ge 18%", "motion": "bends GeS₄ groups"}, {"frequency_cm-1": 284, "symmetry": "B3u (∥ a)", "relative_intensity": 40, "raman_active": false, "kinetic_energy": "S 60%, Mg 40%", "motion": "stretches Mg–S"}, {"frequency_cm-1": 286, "symmetry": "B1u (∥ c)", "relative_intensity": 45, "raman_active": false, "kinetic_energy": "S 61%, Mg 35%", "motion": "stretches Mg–S"}, {"frequency_cm-1": 288, "symmetry": "B1u (∥ c)", "relative_intensity": 63, "raman_active": false, "kinetic_energy": "S 46%, Mg 38%, Ge 16%", "motion": "stretches Mg–S"}, {"frequency_cm-1": 292, "symmetry": "Au", "relative_intensity": null, "raman_active": false, "kinetic_energy": "Mg 72%, S 28%", "motion": "stretches Mg–S"}, {"frequency_cm-1": 293, "symmetry": "B2u (∥ b)", "relative_intensity": 100, "raman_active": false, "kinetic_energy": "Mg 70%, S 29%", "motion": "stretches Mg–S"}, {"frequency_cm-1": 296, "symmetry": "Ag", "relative_intensity": null, "raman_active": true, "kinetic_energy": "S 61%, Mg 21%, Ge 17%", "motion": "bends GeS₄ groups"}, {"frequency_cm-1": 312, "symmetry": "B3u (∥ a)", "relative_intensity": 16, "raman_active": false, "kinetic_energy": "Mg 71%, S 25%", "motion": "stretches Mg–S"}, {"frequency_cm-1": 317, "symmetry": "B2g", "relative_intensity": null, "raman_active": true, "kinetic_energy": "Mg 55%, S 41%", "motion": "stretches Mg–S"}, {"frequency_cm-1": 320, "symmetry": "B3u (∥ a)", "relative_intensity": 1, "raman_active": false, "kinetic_energy": "Mg 51%, S 33%, Ge 15%", "motion": "stretches Mg–S"}, {"frequency_cm-1": 324, "symmetry": "B1u (∥ c)", "relative_intensity": 26, "raman_active": false, "kinetic_energy": "Mg 77%, S 22%", "motion": "stretches Mg–S"}, {"frequency_cm-1": 373, "symmetry": "Ag", "relative_intensity": null, "raman_active": true, "kinetic_energy": "S 92%", "motion": "stretches Ge–S"}, {"frequency_cm-1": 374, "symmetry": "B3g", "relative_intensity": null, "raman_active": true, "kinetic_energy": "S 70%, Ge 30%", "motion": "stretches Ge–S antisymmetrically"}, {"frequency_cm-1": 376, "symmetry": "Ag", "relative_intensity": null, "raman_active": true, "kinetic_energy": "S 79%, Ge 21%", "motion": "stretches Ge–S"}, {"frequency_cm-1": 377, "symmetry": "B2u (∥ b)", "relative_intensity": 77, "raman_active": false, "kinetic_energy": "S 69%, Ge 28%", "motion": "stretches Ge–S antisymmetrically"}, {"frequency_cm-1": 377, "symmetry": "B3u (∥ a)", "relative_intensity": 4, "raman_active": false, "kinetic_energy": "S 92%", "motion": "stretches Ge–S symmetrically"}, {"frequency_cm-1": 378, "symmetry": "B2g", "relative_intensity": null, "raman_active": true, "kinetic_energy": "S 86%", "motion": "stretches Ge–S"}, {"frequency_cm-1": 380, "symmetry": "B2g", "relative_intensity": null, "raman_active": true, "kinetic_energy": "S 76%, Ge 21%", "motion": "stretches Ge–S antisymmetrically"}, {"frequency_cm-1": 381, "symmetry": "B1u (∥ c)", "relative_intensity": 24, "raman_active": false, "kinetic_energy": "S 86%", "motion": "stretches Ge–S symmetrically"}, {"frequency_cm-1": 388, "symmetry": "B1g", "relative_intensity": null, "raman_active": true, "kinetic_energy": "S 67%, Ge 31%", "motion": "stretches Ge–S antisymmetrically"}, {"frequency_cm-1": 394, "symmetry": "Au", "relative_intensity": null, "raman_active": false, "kinetic_energy": "S 62%, Ge 30%", "motion": "stretches Ge–S antisymmetrically"}, {"frequency_cm-1": 403, "symmetry": "B3u (∥ a)", "relative_intensity": 56, "raman_active": false, "kinetic_energy": "S 64%, Ge 25%", "motion": "stretches Ge–S antisymmetrically"}, {"frequency_cm-1": 423, "symmetry": "B1u (∥ c)", "relative_intensity": 51, "raman_active": false, "kinetic_energy": "S 71%, Ge 27%", "motion": "stretches Ge–S antisymmetrically"}, {"frequency_cm-1": 424, "symmetry": "Ag", "relative_intensity": null, "raman_active": true, "kinetic_energy": "S 74%, Ge 26%", "motion": "stretches Ge–S antisymmetrically"}, {"frequency_cm-1": 427, "symmetry": "B2g", "relative_intensity": null, "raman_active": true, "kinetic_energy": "S 72%, Ge 27%", "motion": "stretches Ge–S antisymmetrically"}, {"frequency_cm-1": 427, "symmetry": "B3u (∥ a)", "relative_intensity": 0, "raman_active": false, "kinetic_energy": "S 67%, Ge 31%", "motion": "stretches Ge–S antisymmetrically"}, {"frequency_cm-1": 430, "symmetry": "B1u (∥ c)", "relative_intensity": 0, "raman_active": false, "kinetic_energy": "S 63%, Ge 26%", "motion": "stretches Ge–S antisymmetrically"}]}, "ground_state": {"method": "r²SCAN", "program": "dft", "energy_above_hull_meV_per_atom": 0, "magnetic_order": "none"}, "notes_on_the_results": {"notes": ["The Born charges, as means over directions and each element's atoms, are 2.32 for Mg, 2.67 for Ge and −1.83 for S. A line's dipole needn't follow from the mean Born charges, since their principal values run from 1.44 to 2.77 for Mg, from 2.26 to 3.25 for Ge and from −2.71 to −1.38 for S."]}, "run_times": {"this_property": ["r²SCAN DFPT Γ-point phonons, permittivity and Born charges with their ground state (28 atoms, 36 k-points, further k-points of its own for the field's response): 2.9 min on 16 vCPUs (AMD EPYC)."]}}